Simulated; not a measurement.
{"formula": "Y4CP", "space_group": "C2/c", "property": "magnetic ground state among collinear orders", "method": {"name": "r²SCAN+rVV10", "program": "dft", "known_error": "On metals with no moment on V to Ni or in an f shell in our tests, it told rightly whether a magnet has a net moment or is an antiferromagnet in 4 of 7, gave moments to 7 of 18 that have no magnetic order, and made weak magnets' moments several times too large. Its competing phases and elements may have used any of our builds. Put on one zero, their energies agreed within 0.13 meV per atom in nine of ten, but about one magnetic run in fifty ended in another state."}, "notes": ["The moments are spins alone, and a site's is that within a sphere whose radius is about 0.4 of its atom's shortest bond.", "A label such as Y1 counts that element's sites, in the structure's order.", "The polarisation is averaged over about 0.1 eV."], "caution": "Some of these results are doubtful; see the notes after them.", "structure": {"cell": {"a": 7.649, "b": 14.853, "c": 6.463, "beta": 124.89}, "sites": [["Y", "8f", 0.2119, 0.1847, 0.2347], ["Y", "8f", 0.2263, 0.0557, 0.7225], ["C", "4e", 0, 0.0641, 0.25], ["P", "4e", 0, 0.5733, 0.25]], "relaxed_in": "r²SCAN+rVV10", "starting_structure": "a calculated one from the Alexandria database"}, "values": {"magnetic_order": "ferromagnetic", "kind_of_order_is_decided_in_this_method": false, "net_moment_μB_per_formula_unit": 0.67, "magnetisation_T": 0.052, "site_moments_μB": {"Y1": 0.07}, "spin_polarisation_at_fermi_level_percent": 23, "list_of_orders": [{"order": "parallel spins", "energy_meV_per_magnetic_atom": 0}, {"order": "no moments", "energy_meV_per_magnetic_atom": 17.4}]}, "ground_state": {"method": "r²SCAN+rVV10", "program": "dft", "energy_above_hull_meV_per_atom": 72}, "notes_on_the_results": {"notes": ["By their coarse meshes of k-points, the list's energies can be several meV off.", "The magnetic order is undecided, since a rougher run with opposed spins, which are slight within the atomic spheres, ended near or below parallel spins and wasn't followed up. The values are for the lowest of the other states. DFT often gives a metal weak moments that the real one lacks, so this one's may not be real.", "No state is clearly lower than this one, of those found from seven collinear starts. The list's distances and energies, per magnetic atom, are from rougher runs with fewer k-points, on the structure relaxed from parallel spins. With the two compared states relaxed and with the full k-points, the best other state lies 16.0 meV per magnetic atom higher. Most of the moment lies outside the spheres of the atoms that count as magnetic, so these energies aren't couplings between those atoms' spins. One rougher run, whose opposed spins are slight within the atomic spheres, ended 0.2 meV per magnetic atom below parallel spins, and isn't counted among the other states. So parallel spins may lead by less or not at all. The atoms that count as magnetic here are half of the Y."]}}